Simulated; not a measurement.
{"formula": "Ba2InTeO6", "space_group": "Fm-3m", "property": "electric field gradients and quadrupole couplings", "method": {"name": "r²SCAN", "program": "dft", "known_error": "In our tests on 74 crystals, 83 quadrupole couplings of various elements lay typically 10% from the measured ones, and within 25% four times in five, though small ones can be far off."}, "notes": ["The gradients are for atoms at rest. Vzz is the tensor's principal value of largest size. A coupling is the size of eQVzz/h, for the isotope's tabulated quadrupole moment Q (Stone, IAEA, INDC(NDS)-0833, 2021).", "Spin–orbit coupling is left out, which can move the gradients at and beside In and Te. In our tests it moved some heavy elements' by next to nothing, and Bi's in Bi₂Se₃ by over half."], "caution": "The crystal's structure or ground state is in some doubt; see the notes after the results.", "structure": {"cell": {"a": 8.408}, "sites": [["Ba", "8c", 0.25, 0.25, 0.25], ["In", "4a", 0, 0, 0], ["Te", "4b", 0.5, 0.5, 0.5], ["O", "24e", 0.2587, 0, 0]], "relaxed_in": "r²SCAN", "starting_structure": "a calculated one from the Open Quantum Materials Database"}, "values": {"sites": {"Ba": {"Vzz_1e21_V_per_m2": 0.0}, "In": {"Vzz_1e21_V_per_m2": 0.0}, "Te": {"Vzz_1e21_V_per_m2": 0.0}, "O": {"Vzz_1e21_V_per_m2": 11.9, "asymmetry": 0.0, "Vzz_axis": "along ⟨100⟩ (along its bonds to In and Te)", "isotope": "17O", "quadrupole_coupling_size_MHz": 7.37, "highest_NQR_line_MHz": 2.21}}}, "ground_state": {"method": "r²SCAN", "program": "dft", "energy_above_hull_meV_per_atom": 61, "magnetic_order": "none"}, "notes_on_the_results": {"notes": ["Among the atoms of O, Vzz lies along 3 different directions.", "By Löwdin's projections, O's p orbital along the axis of Vzz holds 1.47 electrons, and the two across it 1.78 each on average. These counts move charge from anions to cations, so they compare only between sites with like neighbours, and to about 0.03 electron. In our tests such counts followed large changes of a gradient, but not always those of about 10%.", "The remaining notes are on the crystal's structure and ground state.", "By the formula's charges, its Te has a partly filled s shell, so in the real crystal those ions may split into two valences and open a gap. In our tests BaBiO₃, SrBiO₃ and BiO₂ were metals with one Bi site, but had gaps in lower forms with two."]}, "run_times": {"this_property": ["r²SCAN single point with electric field gradients, 2 runs (10 atoms): 11 s (11×11×11 k-mesh) and 17 s (14×14×14 k-mesh) on 4 vCPUs (AMD EPYC).", "r²SCAN single point (10 atoms, 9×9×9 k-mesh): 11 s on 4 vCPUs (AMD EPYC).", "Together these used 2.6 vCPU-minutes."]}}